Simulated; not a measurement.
{"formula": "Li6Mn5O10", "space_group": "Cm", "property": "relaxed structure and formation energy", "method": {"name": "r²SCAN+U (U = 1.7 eV on Mn)", "program": "dft", "known_error": "On oxides and halides with a U in our tests, it missed measured formation enthalpies by 0.03 eV per atom and volumes by 1% on average. Its competing phases and elements may have used any of our builds. Put on one zero, their energies agreed within 0.13 meV per atom in nine of ten, but about one magnetic run in fifty ended in another state."}, "notes": ["A learned potential took the relaxation's first steps, and DFT finished it. No distortion of lower symmetry was looked for, except any that an order of spins or orbitals brings, so the crystal may be unstable against one.", "The hull is built from a list of measured and predicted phases of these elements, in the same method. Most of those were relaxed by a learned potential and then loosely by DFT, which in a few left the potential's cell as it was.", "The energies of the metals with a U, and of O₂, F₂ and Cl₂, each have a shift that is fitted to measured formation enthalpies.", "A label such as Li1 counts that element's sites, in the structure's order.", "The formation energy is relative to bcc Li, Mn's fitted energy and O₂'s fitted energy.", "Its gap is called direct or indirect in the zone of the magnetic cell, which is twice as large as the crystal's primitive cell and folds its bands.", "In our tests on oxides, the gap in r²SCAN with a U missed measured ones by 0.5 eV on average, and was about as often too wide as too narrow.", "r²SCAN+U can choose the wrong magnetic order, or give one to a crystal that really has none."], "caution": "Some of these results are doubtful; see the notes after them.", "structure": {"cell": {"a": 5.629, "b": 14.522, "c": 5.109, "beta": 92.55}, "sites": [["Li", "4b", 0, 0.0919, 0], ["Li", "4b", 0.1014, 0.3986, 0.8208], ["Li", "4b", 0.1601, 0.2161, 0.8057], ["Mn", "2a", 0.8439, 0, 0.4346], ["Mn", "4b", 0.3305, 0.2963, 0.382], ["Mn", "4b", 0.3486, 0.098, 0.3719], ["O", "2a", 0.1772, 0, 0.1911], ["O", "2a", 0.4823, 0, 0.593], ["O", "4b", 0.1841, 0.1934, 0.1764], ["O", "4b", 0.197, 0.392, 0.1742], ["O", "4b", 0.4416, 0.3807, 0.6486], ["O", "4b", 0.4522, 0.1963, 0.6058]], "relaxed_in": "r²SCAN+U (U = 1.7 eV on Mn)", "before_relaxation": {"source": "a calculated one from the Materials Project", "space_group": "Cm", "cell": {"a": 5.744, "b": 14.794, "c": 5.176, "beta": 92.81}, "sites": [["Li", "4b", 0, 0.0921, 0], ["Li", "4b", 0.1103, 0.3976, 0.8129], ["Li", "4b", 0.1608, 0.2146, 0.7995], ["Mn", "2a", 0.8446, 0, 0.4301], ["Mn", "4b", 0.3326, 0.2963, 0.3785], ["Mn", "4b", 0.3534, 0.0983, 0.3661], ["O", "2a", 0.1729, 0, 0.1963], ["O", "2a", 0.4883, 0, 0.5866], ["O", "4b", 0.1845, 0.1935, 0.1736], ["O", "4b", 0.1982, 0.3916, 0.1707], ["O", "4b", 0.4394, 0.3805, 0.6465], ["O", "4b", 0.453, 0.1967, 0.6022]]}}, "values": {"formation_energy_eV_per_atom": -2.079, "energy_above_hull_meV_per_atom": 58, "band_gap_eV": 0.94, "gap_is_direct": false, "least_direct_gap_eV": 1.05, "density_g_per_cm3": 3.79, "volume_Å3_per_atom": 9.93, "magnetic_order": "antiferromagnetic", "kind_of_order_is_decided_in_this_method": true, "net_moment_μB_per_formula_unit": 0.0, "dimensions_of_bonding": 3, "is_polar": true, "nearest_neighbours_Å": {"Li–O": 1.85, "Mn–O": 1.89}, "neighbours": {"Li1": "4 O at 1.85 to 1.99 Å [LiO₄, with angles of 92 to 135°]", "Li2 and Li3": "4 O at 1.86 to 2.16 Å [LiO₄, with angles of 85 to 133°]", "Mn1": "6 O at 2.11 to 2.30 Å [MnO₆ octahedron, angles 79 to 111°]", "Mn2": "6 O (4 at 1.89 to 1.98 and 2 at 2.30 to 2.46 Å) [MnO₆ octahedron, uneven bonds, angles 83 to 99°]", "Mn3": "6 O (4 at 1.92 to 1.95, 1 at 2.25 and 1 at 2.76 Å) and 2 Li at 2.65 and 2.67 Å [MnO₆ octahedron, uneven bonds, angles 78 to 105°]", "O1 and O2": "2 Li at 1.91 to 1.98 Å and 3 Mn (2 at 1.93 to 1.95 and 1 at 2.22 to 2.30 Å)", "O3": "3 Mn (1 at 1.92, 1 at 1.98 and 1 at 2.30 Å) and 2 Li at 1.92 and 1.99 Å", "O4": "2 Li at 1.86 and 1.97 Å and 3 Mn (1 at 1.89, 1 at 2.19 and 1 at 2.25 Å)", "O5": "3 Li (1 at 1.85, 1 at 2.01 and 1 at 2.16 Å) and 3 Mn (1 at 1.92, 1 at 2.11 and 1 at 2.76 Å)", "O6": "3 Li (1 at 1.93, 1 at 1.98 and 1 at 1.99 Å) and 3 Mn (1 at 1.94, 1 at 1.95 and 1 at 2.46 Å)"}, "shortest_distances_of_other_pairs_Å": {"Li–Li": 2.27, "Mn–Mn": 2.85}, "lowest_mixture_of_other_formulas": [{"formula": "LiMnO2", "space_group": "P2_1/c", "share_of_atoms": 0.762, "formation_energy_eV_per_atom": -2.177, "structure_is_by_analogy": true}, {"formula": "Li6MnO4", "space_group": "P4_2/nmc", "share_of_atoms": 0.175, "formation_energy_eV_per_atom": -2.022, "structure_is_from": "the Materials Project"}, {"formula": "MnO", "space_group": "Fm-3m", "share_of_atoms": 0.064, "formation_energy_eV_per_atom": -1.97, "structure_is_from": "the Materials Project"}], "energy_above_that_mixture_meV_per_atom": 58}, "notes_on_the_results": {"notes": ["Through its 4 O, Li1 shares edges with 2 Li and 3 Mn, and corners with 1 Li (Li–O–Li 89°) and 6 Mn. Through its 4 O, Li2 shares edges with 1 Li and 3 Mn, and corners with 4 Li (Li–O–Li 86 to 117°) and 6 Mn. Through its 4 O, Li3 shares edges with 1 Li and 3 Mn, and corners with 5 Li (Li–O–Li 86 to 117°) and 6 Mn. Through its 6 O, Mn1 shares edges with 4 Li and 6 Mn, and corners with 6 Li. Through its 6 O, Mn2 shares edges with 4 Li and 6 Mn, and corners with 7 Li. Through its 6 O, Mn3 shares edges with 3 Li and 6 Mn, and corners with 8 Li.", "The LiMnO₂ in the mixture lies 10 meV per atom below a measured form, which is in space group Pmmn (COD 4001898).", "No other structure of this formula was found to lie lower.", "In its magnetic order, a distortion strains the crystal by up to 0.2% and shifts atoms by up to 0.02 Å, which is averaged out in the structure that is given. Before that averaging, half of Mn3 has 6 O (4 at 1.92 to 1.94, 1 at 2.25 and 1 at 2.75 Å) and half has 6 O (4 at 1.92 to 1.95, 1 at 2.25 and 1 at 2.78 Å).", "Occupations of the d shells' natural orbitals, out of 1 for each spin, with U = 1.7 eV on Mn: Mn1, majority 1.00 × 2, 0.99 × 2, 0.98 and minority 0.11, 0.09, 0.04 × 2, 0.03; Mn2, majority 1.00 × 3, 0.98, 0.46 and minority 0.26, 0.13, 0.10, 0.08 × 2; Mn3, majority 1.00 × 3, 0.98, 0.47 and minority 0.26, 0.13, 0.09, 0.08, 0.07.", "The electrons with a U may settle in several states, and this is the lowest that a search found in this cell."]}, "run_times": {"relaxation_and_ground_state": ["The learned potential PET-OMat, first guess at the structure, which DFT may not use (21 atoms): 10 s on 4 vCPUs (Intel Xeon).", "r²SCAN+U single point, 6 runs (21 atoms, spin-polarised): from 33 s to 38 s (both of those: 48 k-points) on 4 vCPUs (Intel Xeon), summing to 3.5 min.", "r²SCAN+U single point, 28 runs (spin-polarised): from 12 s (21 atoms, 60 k-points, light settings) to 2.6 min (42 atoms, 96 k-points) on 16 vCPUs (Intel Xeon), summing to 13 min.", "r²SCAN+U search for the lowest filling of the orbitals (21 atoms, 12 k-points, spin-polarised, light settings): 94 s on 4 vCPUs (Intel Xeon).", "r²SCAN+U search for the lowest filling of the orbitals (42 atoms, 8 k-points, spin-polarised, light settings): 22 s on 16 vCPUs (Intel Xeon).", "r²SCAN+U relaxation, 2 runs (spin-polarised): 51 s (21 atoms, 90 k-points, 8 steps) and 3.1 min (42 atoms, 60 k-points, 7 steps) on 16 vCPUs (Intel Xeon).", "r²SCAN+U single point with band energies, 2 runs (42 atoms, 96 k-points, spin-polarised): 98 s (bands at 22 k-points) and 4.9 min (bands at 148 k-points) on 16 vCPUs (Intel Xeon).", "Together these used 6.7 vCPU-hours."]}}